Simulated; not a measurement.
{"material": "amorphous Be₀.₉Ca₀.₁O₁ on 4H-SiC", "family": "amorphous insulators on GaN and silicon carbide", "design": {"channel": "4H-SiC", "host": "Be", "guest": "Ca", "share": 0.1, "nitrogen": 0}, "what": "one periodic stack of amorphous Be₀.₉Ca₀.₁O₁ and 4H-SiC(0001), with two interfaces", "formula": "Be62Ca7C120H24O81Si120", "method": "Quenched from the melt with the learned potential PET-MAD, and partly relaxed in r²SCAN with the channel's inner planes held. The barriers use this stack's line-up, HSE06 edges for the channel, and dielectric-dependent PBE0 edges for the vibrating glass. The channel is two mirrored halves, whose backs are capped with hydrogen and face each other across a gap.", "check_against_measurements": {"summary": "Barriers for holes were compared with 18 photoemission values from three groups, mostly of simple oxides on GaN. A change of insulator within one group's values was 0.63 eV off, against 1.03 eV for predicting no change, but among the metal oxides alone it was hardly better than predicting no change. Barriers for electrons failed the same check (1.6 eV off, no better than no change), and oxynitrides, the interface's own dipole and the other properties are unchecked.", "properties": {"barrier for holes": {"bar": "missed, with an error in a change of 0.63 eV, where 0.5 was allowed and predicting no change gives 1.03", "least_change_taken_as_resolved": "0.65 eV"}}, "failed": {"barrier for electrons": "an error in a change of 1.63 eV, against a bar of 0.50 and 1.60 for predicting no change"}}, "known_limit": "Against 12 measured cases on GaN and SiC, ten of this method's conduction edges were within about 0.8 eV, as often high as low. MgO's was about 3 eV too low, and that of an oxide of Al and Ti 1.5 eV too high. So a change in the barrier for electrons between insulators was no better than predicting none.", "caveats": ["By our own rule, a cell is partly crystallised if its cations' strongest Bragg peak is over half a perfect crystal's. Glassy ones have 0.15 to 0.4 of it, and some lie between.", "The hybrid's gaps of these glasses can miss those of real films by about 2 eV either way. Silica's is 9.9 eV against a measured 8.9 (Afanas'ev and Stesmans, 2000), and MgO's barriers on GaN are 2.3 eV for holes and 0.1 for electrons, against a measured 1.2 and 2.8 (Supardan and colleagues, 2019)."], "quench_ps": 14.7, "partly_crystallised": false, "strongest_bragg_peak_of_the_cations": 0.196, "barriers_ev": {"electrons": 1.699, "holes": 2.895}, "r2scan_gap_at_one_k_point_ev": 3.091, "largest_force_left_ev_angstrom": 0.067, "structure_from_learned_potential": {"lattice_angstrom": [[9.228, 5.328, 0.0], [-9.228, 5.328, 0.0], [0.0, 0.0, 44.236]], "sites_fractional": [["Si", 0.9977, 0.5048, 0.6209], ["Si", 0.1647, 0.8378, 0.6199], ["Si", 0.0002, 0.9997, 0.6176], ["Si", 0.1663, 0.3408, 0.6206], ["Si", 0.3332, 0.6774, 0.6232], ["Si", 0.3355, 0.1738, 0.6192], ["Si", 0.5021, 0.5053, 0.62], ["Si", 0.6689, 0.8348, 0.6189], ["Si", 0.5051, 0.0066, 0.6208], ["Si", 0.6727, 0.342, 0.62], ["Si", 0.8342, 0.6704, 0.617], ["Si", 0.8355, 0.1642, 0.6184], ["C", 0.1675, 0.6703, 0.6067], ["C", 0.336, 0.005, 0.6067], ["C", 0.1665, 0.1717, 0.6059], ["C", 0.3347, 0.5077, 0.6073], ["C", 0.5014, 0.8369, 0.6067], ["C", 0.503, 0.3389, 0.6056], ["C", 0.6659, 0.6683, 0.6048], ["C", 0.8336, 0.9988, 0.6037], ["C", 0.6698, 0.1718, 0.606], ["C", 0.8352, 0.5051, 0.6041], ["C", 0.0003, 0.8356, 0.6035], ["C", 0.0001, 0.3373, 0.6063], ["Si", 0.167, 0.667, 0.5635], ["Si", 0.334, 0.0009, 0.5632], ["Si", 0.1666, 0.1678, 0.5627], ["Si", 0.3335, 0.5019, 0.5635], ["Si", 0.4997, 0.8334, 0.5633], ["Si", 0.5007, 0.3345, 0.5628], ["Si", 0.6661, 0.6666, 0.5622], ["Si", 0.833, 0.9993, 0.5618], ["Si", 0.6669, 0.1675, 0.563], ["Si", 0.8338, 0.5007, 0.5622], ["Si", 0.0001, 0.8334, 0.5618], ["Si", 0.0003, 0.3343, 0.563], ["C", 0.1667, 0.5, 0.5485], ["C", 0.3333, 0.8333, 0.5485], ["C", 0.1667, 1.0, 0.5485], ["C", 0.3333, 0.3333, 0.5485], ["C", 0.5, 0.6667, 0.5485], ["C", 0.5, 0.1667, 0.5485], ["C", 0.6667, 0.5, 0.5485], ["C", 0.8333, 0.8333, 0.5485], ["C", 0.6667, 1.0, 0.5485], ["C", 0.8333, 0.3333, 0.5485], ["C", 0.0, 0.6667, 0.5485], ["C", 0.0, 0.1667, 0.5485], ["Si", 0.1667, 0.5, 0.5057], ["Si", 0.3333, 0.8333, 0.5057], ["Si", 0.1667, 1.0, 0.5057], ["Si", 0.3333, 0.3333, 0.5057], ["Si", 0.5, 0.6667, 0.5057], ["Si", 0.5, 0.1667, 0.5057], ["Si", 0.6667, 0.5, 0.5057], ["Si", 0.8333, 0.8333, 0.5057], ["Si", 0.6667, 1.0, 0.5057], ["Si", 0.8333, 0.3333, 0.5057], ["Si", 0.0, 0.6667, 0.5057], ["Si", 0.0, 0.1667, 0.5057], ["C", 0.1667, 0.6667, 0.4914], ["C", 0.3333, 0.0, 0.4914], ["C", 0.1667, 0.1667, 0.4914], ["C", 0.3333, 0.5, 0.4914], ["C", 0.5, 0.8333, 0.4914], ["C", 0.5, 0.3333, 0.4914], ["C", 0.6667, 0.6667, 0.4914], ["C", 0.8333, 0.0, 0.4914], ["C", 0.6667, 0.1667, 0.4914], ["C", 0.8333, 0.5, 0.4914], ["C", 0.0, 0.8333, 0.4914], ["C", 0.0, 0.3333, 0.4914], ["Si", 0.1667, 0.6667, 0.4487], ["Si", 0.3333, 0.0, 0.4487], ["Si", 0.1667, 0.1667, 0.4487], ["Si", 0.3333, 0.5, 0.4487], ["Si", 0.5, 0.8333, 0.4487], ["Si", 0.5, 0.3333, 0.4487], ["Si", 0.6667, 0.6667, 0.4487], ["Si", 0.8333, 0.0, 0.4487], ["Si", 0.6667, 0.1667, 0.4487], ["Si", 0.8333, 0.5, 0.4487], ["Si", 0.0, 0.8333, 0.4487], ["Si", 0.0, 0.3333, 0.4487], ["C", 1.0, 0.5, 0.4346], ["C", 0.1667, 0.8333, 0.4346], ["C", 0.0, 0.0, 0.4346], ["C", 0.1667, 0.3333, 0.4346], ["C", 0.3333, 0.6667, 0.4346], ["C", 0.3333, 0.1667, 0.4346], ["C", 0.5, 0.5, 0.4346], ["C", 0.6667, 0.8333, 0.4346], ["C", 0.5, 1.0, 0.4346], ["C", 0.6667, 0.3333, 0.4346], ["C", 0.8333, 0.6667, 0.4346], ["C", 0.8333, 0.1667, 0.4346], ["Si", 1.0, 0.5, 0.3918], ["Si", 0.1667, 0.8333, 0.3918], ["Si", 0.0, 0.0, 0.3918], ["Si", 0.1667, 0.3333, 0.3918], ["Si", 0.3333, 0.6667, 0.3918], ["Si", 0.3333, 0.1667, 0.3918], ["Si", 0.5, 0.5, 0.3918], ["Si", 0.6667, 0.8333, 0.3918], ["Si", 0.5, 1.0, 0.3918], ["Si", 0.6667, 0.3333, 0.3918], ["Si", 0.8333, 0.6667, 0.3918], ["Si", 0.8333, 0.1667, 0.3918], ["C", 0.1667, 0.6667, 0.3776], ["C", 0.3333, 0.0, 0.3776], ["C", 0.1667, 0.1667, 0.3776], ["C", 0.3333, 0.5, 0.3776], ["C", 0.5, 0.8333, 0.3776], ["C", 0.5, 0.3333, 0.3776], ["C", 0.6667, 0.6667, 0.3776], ["C", 0.8333, 0.0, 0.3776], ["C", 0.6667, 0.1667, 0.3776], ["C", 0.8333, 0.5, 0.3776], ["C", 0.0, 0.8333, 0.3776], ["C", 0.0, 0.3333, 0.3776], ["H", 0.1667, 0.6667, 0.3534], ["H", 0.3333, 0.0, 0.3534], ["H", 0.1667, 0.1667, 0.3534], ["H", 0.3333, 0.5, 0.3534], ["H", 0.5, 0.8333, 0.3534], ["H", 0.5, 0.3333, 0.3534], ["H", 0.6667, 0.6667, 0.3534], ["H", 0.8333, 0.0, 0.3534], ["H", 0.6667, 0.1667, 0.3534], ["H", 0.8333, 0.5, 0.3534], ["H", 0.0, 0.8333, 0.3534], ["H", 0.0, 0.3333, 0.3534], ["Si", 0.9983, 0.4957, 0.9979], ["Si", 0.171, 0.8364, 0.9993], ["Si", 0.9957, 0.9966, 0.9983], ["Si", 0.1627, 0.3335, 0.0007], ["Si", 0.3327, 0.6655, 0.0013], ["Si", 0.3342, 0.1671, 0.0014], ["Si", 0.4907, 0.4962, 0.9995], ["Si", 0.6686, 0.8384, 0.9998], ["Si", 0.4974, 0.9982, 0.9999], ["Si", 0.6654, 0.341, 0.9984], ["Si", 0.833, 0.6699, 0.9987], ["Si", 0.8344, 0.1672, 0.001], ["C", 0.1643, 0.666, 0.0132], ["C", 0.334, 0.0013, 0.0151], ["C", 0.1643, 0.1653, 0.0127], ["C", 0.3296, 0.4989, 0.0151], ["C", 0.5006, 0.8346, 0.0141], ["C", 0.4988, 0.3351, 0.0146], ["C", 0.662, 0.6661, 0.0127], ["C", 0.8339, 0.0008, 0.0149], ["C", 0.665, 0.1693, 0.0121], ["C", 0.8342, 0.5023, 0.0126], ["C", 0.0022, 0.8346, 0.0133], ["C", 0.998, 0.3329, 0.0151], ["Si", 0.1655, 0.6663, 0.0564], ["Si", 0.3334, 0.0001, 0.0573], ["Si", 0.1657, 0.1659, 0.0565], ["Si", 0.3329, 0.4998, 0.0573], ["Si", 0.5005, 0.8338, 0.057], ["Si", 0.5002, 0.334, 0.0571], ["Si", 0.6656, 0.6665, 0.0562], ["Si", 0.8338, 1.0, 0.0571], ["Si", 0.6661, 0.1674, 0.0562], ["Si", 0.8337, 0.5005, 0.0561], ["Si", 0.0006, 0.8336, 0.0563], ["Si", 0.9997, 0.3335, 0.0572], ["C", 0.1667, 0.5, 0.071], ["C", 0.3333, 0.8333, 0.071], ["C", 0.1667, 1.0, 0.071], ["C", 0.3333, 0.3333, 0.071], ["C", 0.5, 0.6667, 0.071], ["C", 0.5, 0.1667, 0.071], ["C", 0.6667, 0.5, 0.071], ["C", 0.8333, 0.8333, 0.071], ["C", 0.6667, 1.0, 0.071], ["C", 0.8333, 0.3333, 0.071], ["C", 0.0, 0.6667, 0.071], ["C", 0.0, 0.1667, 0.071], ["Si", 0.1667, 0.5, 0.1138], ["Si", 0.3333, 0.8333, 0.1138], ["Si", 0.1667, 1.0, 0.1138], ["Si", 0.3333, 0.3333, 0.1138], ["Si", 0.5, 0.6667, 0.1138], ["Si", 0.5, 0.1667, 0.1138], ["Si", 0.6667, 0.5, 0.1138], ["Si", 0.8333, 0.8333, 0.1138], ["Si", 0.6667, 1.0, 0.1138], ["Si", 0.8333, 0.3333, 0.1138], ["Si", 0.0, 0.6667, 0.1138], ["Si", 0.0, 0.1667, 0.1138], ["C", 0.1667, 0.6667, 0.1281], ["C", 0.3333, 0.0, 0.1281], ["C", 0.1667, 0.1667, 0.1281], ["C", 0.3333, 0.5, 0.1281], ["C", 0.5, 0.8333, 0.1281], ["C", 0.5, 0.3333, 0.1281], ["C", 0.6667, 0.6667, 0.1281], ["C", 0.8333, 0.0, 0.1281], ["C", 0.6667, 0.1667, 0.1281], ["C", 0.8333, 0.5, 0.1281], ["C", 0.0, 0.8333, 0.1281], ["C", 0.0, 0.3333, 0.1281], ["Si", 0.1667, 0.6667, 0.1708], ["Si", 0.3333, 0.0, 0.1708], ["Si", 0.1667, 0.1667, 0.1708], ["Si", 0.3333, 0.5, 0.1708], ["Si", 0.5, 0.8333, 0.1708], ["Si", 0.5, 0.3333, 0.1708], ["Si", 0.6667, 0.6667, 0.1708], ["Si", 0.8333, 0.0, 0.1708], ["Si", 0.6667, 0.1667, 0.1708], ["Si", 0.8333, 0.5, 0.1708], ["Si", 0.0, 0.8333, 0.1708], ["Si", 0.0, 0.3333, 0.1708], ["C", 1.0, 0.5, 0.1849], ["C", 0.1667, 0.8333, 0.1849], ["C", 0.0, 0.0, 0.1849], ["C", 0.1667, 0.3333, 0.1849], ["C", 0.3333, 0.6667, 0.1849], ["C", 0.3333, 0.1667, 0.1849], ["C", 0.5, 0.5, 0.1849], ["C", 0.6667, 0.8333, 0.1849], ["C", 0.5, 1.0, 0.1849], ["C", 0.6667, 0.3333, 0.1849], ["C", 0.8333, 0.6667, 0.1849], ["C", 0.8333, 0.1667, 0.1849], ["Si", 1.0, 0.5, 0.2277], ["Si", 0.1667, 0.8333, 0.2277], ["Si", 0.0, 0.0, 0.2277], ["Si", 0.1667, 0.3333, 0.2277], ["Si", 0.3333, 0.6667, 0.2277], ["Si", 0.3333, 0.1667, 0.2277], ["Si", 0.5, 0.5, 0.2277], ["Si", 0.6667, 0.8333, 0.2277], ["Si", 0.5, 1.0, 0.2277], ["Si", 0.6667, 0.3333, 0.2277], ["Si", 0.8333, 0.6667, 0.2277], ["Si", 0.8333, 0.1667, 0.2277], ["C", 0.1667, 0.6667, 0.2419], ["C", 0.3333, 0.0, 0.2419], ["C", 0.1667, 0.1667, 0.2419], ["C", 0.3333, 0.5, 0.2419], ["C", 0.5, 0.8333, 0.2419], ["C", 0.5, 0.3333, 0.2419], ["C", 0.6667, 0.6667, 0.2419], ["C", 0.8333, 0.0, 0.2419], ["C", 0.6667, 0.1667, 0.2419], ["C", 0.8333, 0.5, 0.2419], ["C", 0.0, 0.8333, 0.2419], ["C", 0.0, 0.3333, 0.2419], ["H", 0.1667, 0.6667, 0.2661], ["H", 0.3333, 0.0, 0.2661], ["H", 0.1667, 0.1667, 0.2661], ["H", 0.3333, 0.5, 0.2661], ["H", 0.5, 0.8333, 0.2661], ["H", 0.5, 0.3333, 0.2661], ["H", 0.6667, 0.6667, 0.2661], ["H", 0.8333, 0.0, 0.2661], ["H", 0.6667, 0.1667, 0.2661], ["H", 0.8333, 0.5, 0.2661], ["H", 0.0, 0.8333, 0.2661], ["H", 0.0, 0.3333, 0.2661], ["O", 0.9284, 0.1232, 0.8636], ["O", 0.0941, 0.6806, 0.7729], ["O", 0.2803, 0.508, 0.9153], ["O", 0.6775, 0.6981, 0.706], ["O", 0.3509, 0.1664, 0.9635], ["O", 0.28, 0.9937, 0.8135], ["O", 0.8063, 0.349, 0.7408], ["O", 0.9937, 0.4661, 0.9615], ["Ca", 0.9896, 0.3168, 0.8235], ["O", 0.8285, 0.6709, 0.6552], ["Be", 0.6388, 0.6801, 0.8996], ["Be", 0.4792, 0.3311, 0.9501], ["O", 0.5651, 0.3341, 0.7242], ["Be", 0.5223, 0.8241, 0.8328], ["Be", 0.2661, 0.9618, 0.7791], ["Be", 0.1495, 0.601, 0.8509], ["O", 0.448, 0.4617, 0.9626], ["O", 0.5872, 0.1026, 0.7275], ["Be", 0.9978, 0.5182, 0.7789], ["Be", 0.8404, 0.5164, 0.6693], ["Be", 0.3319, 0.3556, 0.6682], ["O", 0.6183, 0.6017, 0.8691], ["Be", 0.2477, 0.7451, 0.7565], ["O", 0.263, 0.363, 0.7544], ["Ca", 0.0382, 0.5522, 0.9103], ["O", 0.74, 0.7273, 0.818], ["O", 0.9812, 0.9767, 0.655], ["O", 0.4929, 0.6743, 0.8197], ["Be", 0.688, 0.4268, 0.9271], ["O", 0.8377, 0.1429, 0.7523], ["O", 0.8801, 0.4427, 0.804], ["Be", 0.3198, 0.8679, 0.8294], ["Be", 0.1258, 0.006, 0.8151], ["Be", 0.4635, 0.8621, 0.6746], ["Be", 0.9401, 0.3264, 0.7419], ["Be", 0.06, 0.0283, 0.7639], ["O", 0.0465, 0.8155, 0.903], ["O", 0.5236, 0.3391, 0.9155], ["Be", 0.7574, 0.7499, 0.7518], ["Be", 0.6702, 0.8374, 0.6987], ["O", 0.475, 0.9784, 0.9624], ["O", 0.4317, 0.1934, 0.8629], ["O", 0.5924, 0.9067, 0.7646], ["Ca", 0.1314, 0.0442, 0.9223], ["O", 0.0602, 0.4254, 0.7645], ["O", 0.3375, 0.2064, 0.6556], ["Be", 0.7996, 0.0177, 0.8436], ["Be", 0.6025, 0.6605, 0.7991], ["O", 0.328, 0.0655, 0.7113], ["O", 0.3388, 0.7109, 0.661], ["Be", 0.5093, 0.9813, 0.7836], ["O", 0.2706, 0.6949, 0.8277], ["O", 0.1301, 0.1325, 0.7919], ["Be", 0.7759, 0.0098, 0.7752], ["Be", 0.3167, 0.1656, 0.6894], ["Be", 0.7137, 0.325, 0.8073], ["O", 0.6968, 0.2216, 0.841], ["O", 0.1573, 0.3454, 0.9635], ["Ca", 0.7417, 0.2189, 0.6871], ["O", 0.0589, 0.101, 0.7315], ["Be", 0.4972, 0.7375, 0.7644], ["Be", 0.1047, 0.798, 0.8729], ["O", 0.2277, 0.5218, 0.7105], ["O", 0.8506, 0.9102, 0.7691], ["O", 0.1403, 0.9334, 0.7563], ["Be", 0.6519, 0.8926, 0.8935], ["O", 0.1849, 0.3594, 0.6581], ["O", 0.8293, 0.6902, 0.9628], ["Be", 0.9704, 0.9636, 0.7113], ["O", 0.5332, 0.8519, 0.7049], ["O", 0.6968, 0.3645, 0.6564], ["O", 0.8393, 0.1325, 0.6544], ["O", 0.9907, 0.3013, 0.9135], ["O", 0.5059, 0.5122, 0.6581], ["Be", 0.3258, 0.7997, 0.9503], ["O", 0.5931, 0.6615, 0.7649], ["Be", 0.9942, 0.3187, 0.9493], ["Be", 0.3624, 0.0281, 0.9506], ["Be", 0.8478, 0.9973, 0.6664], ["O", 0.4984, 0.9431, 0.8203], ["Ca", 0.8214, 0.5767, 0.8399], ["Be", 0.3201, 0.907, 0.898], ["O", 0.6115, 0.3837, 0.822], ["O", 0.9763, 0.9787, 0.9612], ["O", 0.6448, 0.3602, 0.9619], ["Be", 0.2183, 0.3037, 0.7876], ["Be", 0.8862, 0.1628, 0.8963], ["O", 0.2515, 0.419, 0.8123], ["Be", 0.7325, 0.4222, 0.7261], ["O", 0.9786, 0.5048, 0.6573], ["Be", 0.0058, 0.8401, 0.6682], ["O", 0.3582, 0.0484, 0.915], ["O", 0.3349, 0.6626, 0.9641], ["O", 0.0048, 0.8436, 0.8054], ["O", 0.3304, 0.6452, 0.7669], ["Be", 0.5743, 0.2596, 0.8441], ["O", 0.2758, 0.9023, 0.8643], ["O", 0.3105, 0.7764, 0.9147], ["O", 0.3661, 0.9146, 0.7658], ["O", 0.8188, 0.5367, 0.91], ["Be", 0.2158, 0.4906, 0.749], ["Be", 0.1206, 0.3901, 0.6905], ["Be", 0.019, 0.773, 0.7725], ["O", 0.8314, 0.542, 0.7034], ["O", 0.7488, 0.033, 0.9109], ["Be", 0.2496, 0.667, 0.6981], ["Be", 0.8846, 0.7043, 0.9125], ["Be", 0.816, 0.8205, 0.9491], ["Ca", 0.3967, 0.4019, 0.8552], ["O", 0.2978, 0.2943, 0.7011], ["Be", 0.0877, 0.1437, 0.865], ["O", 0.5365, 0.7446, 0.9048], ["Be", 0.1529, 0.381, 0.8944], ["Be", 0.2044, 0.9076, 0.7222], ["Be", 0.3036, 0.4818, 0.9489], ["O", 0.0049, 0.8442, 0.7039], ["O", 0.1242, 0.4613, 0.8659], ["O", 0.6886, 0.8299, 0.6568], ["O", 0.6951, 0.8679, 0.9626], ["O", 0.518, 0.0055, 0.6577], ["Be", 0.7521, 0.0217, 0.9458], ["Be", 0.7091, 0.1917, 0.7536], ["Be", 0.4859, 0.167, 0.7238], ["O", 0.1918, 0.2547, 0.8872], ["O", 0.1412, 0.8442, 0.6555], ["O", 0.6607, 0.8774, 0.8566], ["O", 0.8643, 0.6928, 0.7528], ["Be", 0.6744, 0.6601, 0.6713], ["O", 0.138, 0.0494, 0.8498], ["O", 0.9822, 0.2835, 0.7083], ["O", 0.7879, 0.7774, 0.9142], ["Be", 0.3764, 0.6728, 0.9112], ["O", 0.787, 0.0576, 0.8112], ["Be", 0.3164, 0.5931, 0.8079], ["Be", 0.2899, 0.0516, 0.8492], ["Be", 0.5398, 0.944, 0.7326], ["Be", 0.8658, 0.8371, 0.7987], ["Be", 0.9, 0.6879, 0.7191], ["Be", 0.6449, 0.7181, 0.8464], ["Be", 0.9206, 0.1299, 0.7239], ["Be", 0.2027, 0.2507, 0.7293], ["O", 0.8469, 0.168, 0.9636], ["Ca", 0.484, 0.4893, 0.7259], ["O", 0.2308, 0.7715, 0.719], ["O", 0.0397, 0.6475, 0.8602], ["O", 0.2115, 0.857, 0.9624], ["O", 0.6318, 0.1611, 0.786], ["Be", 0.6596, 0.1006, 0.8177], ["O", 0.8351, 0.9812, 0.7025], ["Be", 0.4459, 0.1976, 0.898]]}, "structure_after_r2scan": {"lattice_angstrom": [[9.228, 5.328, 0.0], [-9.228, 5.328, 0.0], [0.0, 0.0, 44.236]], "sites_fractional": [["Si", 0.997, 0.5011, 0.6209], ["Si", 0.1638, 0.8343, 0.6199], ["Si", 0.9998, 0.997, 0.6178], ["Si", 0.166, 0.3374, 0.6206], ["Si", 0.3324, 0.6737, 0.623], ["Si", 0.3351, 0.1703, 0.6191], ["Si", 0.5011, 0.5017, 0.6199], ["Si", 0.6681, 0.832, 0.6189], ["Si", 0.5037, 0.003, 0.6209], ["Si", 0.6712, 0.3384, 0.6198], ["Si", 0.8333, 0.6669, 0.6171], ["Si", 0.8349, 0.1614, 0.6187], ["C", 0.1667, 0.6675, 0.6067], ["C", 0.335, 0.0018, 0.6067], ["C", 0.1661, 0.1688, 0.606], ["C", 0.334, 0.5047, 0.6073], ["C", 0.5007, 0.834, 0.6067], ["C", 0.5021, 0.3358, 0.6055], ["C", 0.6654, 0.6659, 0.6049], ["C", 0.8333, 0.9967, 0.6039], ["C", 0.6691, 0.1687, 0.6062], ["C", 0.8345, 0.5022, 0.6041], ["C", 0.9994, 0.8329, 0.6036], ["C", 0.9997, 0.3342, 0.6064], ["Si", 0.1668, 0.6665, 0.5635], ["Si", 0.3338, 0.0003, 0.5633], ["Si", 0.1663, 0.1671, 0.5628], ["Si", 0.3333, 0.5014, 0.5635], ["Si", 0.4997, 0.8329, 0.5633], ["Si", 0.5008, 0.334, 0.5628], ["Si", 0.666, 0.6662, 0.5622], ["Si", 0.833, 0.999, 0.5619], ["Si", 0.6669, 0.167, 0.5631], ["Si", 0.8338, 0.5003, 0.5622], ["Si", 0.9998, 0.8329, 0.5619], ["Si", 0.0002, 0.3338, 0.5631], ["C", 0.1667, 0.5, 0.5485], ["C", 0.3333, 0.8333, 0.5485], ["C", 0.1667, 1.0, 0.5485], ["C", 0.3333, 0.3333, 0.5485], ["C", 0.5, 0.6667, 0.5485], ["C", 0.5, 0.1667, 0.5485], ["C", 0.6667, 0.5, 0.5485], ["C", 0.8333, 0.8333, 0.5485], ["C", 0.6667, 1.0, 0.5485], ["C", 0.8333, 0.3333, 0.5485], ["C", 0.0, 0.6667, 0.5485], ["C", 0.0, 0.1667, 0.5485], ["Si", 0.1667, 0.5, 0.5057], ["Si", 0.3333, 0.8333, 0.5057], ["Si", 0.1667, 1.0, 0.5057], ["Si", 0.3333, 0.3333, 0.5057], ["Si", 0.5, 0.6667, 0.5057], ["Si", 0.5, 0.1667, 0.5057], ["Si", 0.6667, 0.5, 0.5057], ["Si", 0.8333, 0.8333, 0.5057], ["Si", 0.6667, 1.0, 0.5057], ["Si", 0.8333, 0.3333, 0.5057], ["Si", 0.0, 0.6667, 0.5057], ["Si", 0.0, 0.1667, 0.5057], ["C", 0.1667, 0.6667, 0.4914], ["C", 0.3333, 0.0, 0.4914], ["C", 0.1667, 0.1667, 0.4914], ["C", 0.3333, 0.5, 0.4914], ["C", 0.5, 0.8333, 0.4914], ["C", 0.5, 0.3333, 0.4914], ["C", 0.6667, 0.6667, 0.4914], ["C", 0.8333, 0.0, 0.4914], ["C", 0.6667, 0.1667, 0.4914], ["C", 0.8333, 0.5, 0.4914], ["C", 0.0, 0.8333, 0.4914], ["C", 0.0, 0.3333, 0.4914], ["Si", 0.1667, 0.6667, 0.4487], ["Si", 0.3333, 0.0, 0.4487], ["Si", 0.1667, 0.1667, 0.4487], ["Si", 0.3333, 0.5, 0.4487], ["Si", 0.5, 0.8333, 0.4487], ["Si", 0.5, 0.3333, 0.4487], ["Si", 0.6667, 0.6667, 0.4487], ["Si", 0.8333, 0.0, 0.4487], ["Si", 0.6667, 0.1667, 0.4487], ["Si", 0.8333, 0.5, 0.4487], ["Si", 0.0, 0.8333, 0.4487], ["Si", 0.0, 0.3333, 0.4487], ["C", 1.0, 0.5, 0.4346], ["C", 0.1667, 0.8333, 0.4346], ["C", 0.0, 0.0, 0.4346], ["C", 0.1667, 0.3333, 0.4346], ["C", 0.3333, 0.6667, 0.4346], ["C", 0.3333, 0.1667, 0.4346], ["C", 0.5, 0.5, 0.4346], ["C", 0.6667, 0.8333, 0.4346], ["C", 0.5, 1.0, 0.4346], ["C", 0.6667, 0.3333, 0.4346], ["C", 0.8333, 0.6667, 0.4346], ["C", 0.8333, 0.1667, 0.4346], ["Si", 1.0, 0.5, 0.3918], ["Si", 0.1667, 0.8333, 0.3918], ["Si", 0.0, 0.0, 0.3918], ["Si", 0.1667, 0.3333, 0.3918], ["Si", 0.3333, 0.6667, 0.3918], ["Si", 0.3333, 0.1667, 0.3918], ["Si", 0.5, 0.5, 0.3918], ["Si", 0.6667, 0.8333, 0.3918], ["Si", 0.5, 1.0, 0.3918], ["Si", 0.6667, 0.3333, 0.3918], ["Si", 0.8333, 0.6667, 0.3918], ["Si", 0.8333, 0.1667, 0.3918], ["C", 0.1667, 0.6667, 0.3776], ["C", 0.3333, 0.0, 0.3776], ["C", 0.1667, 0.1667, 0.3776], ["C", 0.3333, 0.5, 0.3776], ["C", 0.5, 0.8333, 0.3776], ["C", 0.5, 0.3333, 0.3776], ["C", 0.6667, 0.6667, 0.3776], ["C", 0.8333, 0.0, 0.3776], ["C", 0.6667, 0.1667, 0.3776], ["C", 0.8333, 0.5, 0.3776], ["C", 0.0, 0.8333, 0.3776], ["C", 0.0, 0.3333, 0.3776], ["H", 0.1667, 0.6667, 0.3534], ["H", 0.3333, 0.0, 0.3534], ["H", 0.1667, 0.1667, 0.3534], ["H", 0.3333, 0.5, 0.3534], ["H", 0.5, 0.8333, 0.3534], ["H", 0.5, 0.3333, 0.3534], ["H", 0.6667, 0.6667, 0.3534], ["H", 0.8333, 0.0, 0.3534], ["H", 0.6667, 0.1667, 0.3534], ["H", 0.8333, 0.5, 0.3534], ["H", 0.0, 0.8333, 0.3534], ["H", 0.0, 0.3333, 0.3534], ["Si", 0.9979, 0.4932, 0.998], ["Si", 0.1707, 0.8341, 0.9994], ["Si", 0.9955, 0.9944, 0.9984], ["Si", 0.1629, 0.3313, 0.0009], ["Si", 0.3327, 0.6633, 0.0014], ["Si", 0.3339, 0.1648, 0.0014], ["Si", 0.4914, 0.4942, 0.9996], ["Si", 0.6685, 0.836, 0.9999], ["Si", 0.4976, 0.9961, 0.0], ["Si", 0.6653, 0.3383, 0.9986], ["Si", 0.8331, 0.6675, 0.9988], ["Si", 0.8342, 0.165, 0.0011], ["C", 0.1643, 0.6638, 0.0132], ["C", 0.334, 0.9995, 0.0151], ["C", 0.1644, 0.1634, 0.0128], ["C", 0.33, 0.4971, 0.0151], ["C", 0.5006, 0.8324, 0.0142], ["C", 0.4987, 0.3329, 0.0146], ["C", 0.6623, 0.6641, 0.0127], ["C", 0.8337, 0.999, 0.015], ["C", 0.6653, 0.1675, 0.0122], ["C", 0.8342, 0.5003, 0.0126], ["C", 0.0021, 0.8326, 0.0134], ["C", 0.998, 0.3308, 0.0151], ["Si", 0.1653, 0.6658, 0.0564], ["Si", 0.3333, 0.9998, 0.0573], ["Si", 0.1656, 0.1655, 0.0565], ["Si", 0.3329, 0.4996, 0.0573], ["Si", 0.5005, 0.8333, 0.0569], ["Si", 0.5001, 0.3336, 0.057], ["Si", 0.6654, 0.6659, 0.0562], ["Si", 0.8338, 0.9997, 0.0571], ["Si", 0.6661, 0.167, 0.0562], ["Si", 0.8338, 0.5002, 0.056], ["Si", 0.0007, 0.8333, 0.0563], ["Si", 0.9996, 0.3331, 0.0572], ["C", 0.1667, 0.5, 0.071], ["C", 0.3333, 0.8333, 0.071], ["C", 0.1667, 1.0, 0.071], ["C", 0.3333, 0.3333, 0.071], ["C", 0.5, 0.6667, 0.071], ["C", 0.5, 0.1667, 0.071], ["C", 0.6667, 0.5, 0.071], ["C", 0.8333, 0.8333, 0.071], ["C", 0.6667, 1.0, 0.071], ["C", 0.8333, 0.3333, 0.071], ["C", 0.0, 0.6667, 0.071], ["C", 0.0, 0.1667, 0.071], ["Si", 0.1667, 0.5, 0.1138], ["Si", 0.3333, 0.8333, 0.1138], ["Si", 0.1667, 1.0, 0.1138], ["Si", 0.3333, 0.3333, 0.1138], ["Si", 0.5, 0.6667, 0.1138], ["Si", 0.5, 0.1667, 0.1138], ["Si", 0.6667, 0.5, 0.1138], ["Si", 0.8333, 0.8333, 0.1138], ["Si", 0.6667, 1.0, 0.1138], ["Si", 0.8333, 0.3333, 0.1138], ["Si", 0.0, 0.6667, 0.1138], ["Si", 0.0, 0.1667, 0.1138], ["C", 0.1667, 0.6667, 0.1281], ["C", 0.3333, 0.0, 0.1281], ["C", 0.1667, 0.1667, 0.1281], ["C", 0.3333, 0.5, 0.1281], ["C", 0.5, 0.8333, 0.1281], ["C", 0.5, 0.3333, 0.1281], ["C", 0.6667, 0.6667, 0.1281], ["C", 0.8333, 0.0, 0.1281], ["C", 0.6667, 0.1667, 0.1281], ["C", 0.8333, 0.5, 0.1281], ["C", 0.0, 0.8333, 0.1281], ["C", 0.0, 0.3333, 0.1281], ["Si", 0.1667, 0.6667, 0.1708], ["Si", 0.3333, 0.0, 0.1708], ["Si", 0.1667, 0.1667, 0.1708], ["Si", 0.3333, 0.5, 0.1708], ["Si", 0.5, 0.8333, 0.1708], ["Si", 0.5, 0.3333, 0.1708], ["Si", 0.6667, 0.6667, 0.1708], ["Si", 0.8333, 0.0, 0.1708], ["Si", 0.6667, 0.1667, 0.1708], ["Si", 0.8333, 0.5, 0.1708], ["Si", 0.0, 0.8333, 0.1708], ["Si", 0.0, 0.3333, 0.1708], ["C", 1.0, 0.5, 0.1849], ["C", 0.1667, 0.8333, 0.1849], ["C", 0.0, 0.0, 0.1849], ["C", 0.1667, 0.3333, 0.1849], ["C", 0.3333, 0.6667, 0.1849], ["C", 0.3333, 0.1667, 0.1849], ["C", 0.5, 0.5, 0.1849], ["C", 0.6667, 0.8333, 0.1849], ["C", 0.5, 1.0, 0.1849], ["C", 0.6667, 0.3333, 0.1849], ["C", 0.8333, 0.6667, 0.1849], ["C", 0.8333, 0.1667, 0.1849], ["Si", 1.0, 0.5, 0.2277], ["Si", 0.1667, 0.8333, 0.2277], ["Si", 0.0, 0.0, 0.2277], ["Si", 0.1667, 0.3333, 0.2277], ["Si", 0.3333, 0.6667, 0.2277], ["Si", 0.3333, 0.1667, 0.2277], ["Si", 0.5, 0.5, 0.2277], ["Si", 0.6667, 0.8333, 0.2277], ["Si", 0.5, 1.0, 0.2277], ["Si", 0.6667, 0.3333, 0.2277], ["Si", 0.8333, 0.6667, 0.2277], ["Si", 0.8333, 0.1667, 0.2277], ["C", 0.1667, 0.6667, 0.2419], ["C", 0.3333, 0.0, 0.2419], ["C", 0.1667, 0.1667, 0.2419], ["C", 0.3333, 0.5, 0.2419], ["C", 0.5, 0.8333, 0.2419], ["C", 0.5, 0.3333, 0.2419], ["C", 0.6667, 0.6667, 0.2419], ["C", 0.8333, 0.0, 0.2419], ["C", 0.6667, 0.1667, 0.2419], ["C", 0.8333, 0.5, 0.2419], ["C", 0.0, 0.8333, 0.2419], ["C", 0.0, 0.3333, 0.2419], ["H", 0.1667, 0.6667, 0.2661], ["H", 0.3333, 0.0, 0.2661], ["H", 0.1667, 0.1667, 0.2661], ["H", 0.3333, 0.5, 0.2661], ["H", 0.5, 0.8333, 0.2661], ["H", 0.5, 0.3333, 0.2661], ["H", 0.6667, 0.6667, 0.2661], ["H", 0.8333, 0.0, 0.2661], ["H", 0.6667, 0.1667, 0.2661], ["H", 0.8333, 0.5, 0.2661], ["H", 0.0, 0.8333, 0.2661], ["H", 0.0, 0.3333, 0.2661], ["O", 0.9326, 0.1143, 0.8642], ["O", 0.096, 0.669, 0.7727], ["O", 0.2818, 0.501, 0.9153], ["O", 0.6751, 0.6887, 0.7056], ["O", 0.3506, 0.1624, 0.9635], ["O", 0.2832, 0.9825, 0.8135], ["O", 0.8115, 0.3426, 0.7419], ["O", 0.9937, 0.462, 0.9616], ["Ca", 0.9944, 0.3052, 0.8227], ["O", 0.8273, 0.6649, 0.6553], ["Be", 0.6361, 0.6693, 0.9001], ["Be", 0.4787, 0.3261, 0.9502], ["O", 0.5691, 0.3261, 0.7257], ["Be", 0.5314, 0.8168, 0.8333], ["Be", 0.2676, 0.9489, 0.7793], ["Be", 0.15, 0.588, 0.8511], ["O", 0.4484, 0.4578, 0.9627], ["O", 0.5919, 0.0955, 0.7279], ["Be", 0.9998, 0.5063, 0.7788], ["Be", 0.8389, 0.5108, 0.6691], ["Be", 0.3322, 0.349, 0.6681], ["O", 0.617, 0.59, 0.8698], ["Be", 0.2501, 0.7332, 0.7563], ["O", 0.2669, 0.353, 0.7544], ["Ca", 0.0369, 0.5433, 0.9108], ["O", 0.7419, 0.7133, 0.8183], ["O", 0.9794, 0.9713, 0.6553], ["O", 0.4962, 0.666, 0.8199], ["Be", 0.6865, 0.418, 0.9275], ["O", 0.8408, 0.1336, 0.7529], ["O", 0.8828, 0.4303, 0.8043], ["Be", 0.3212, 0.8542, 0.8297], ["Be", 0.1287, 0.9958, 0.815], ["Be", 0.4649, 0.8566, 0.6744], ["Be", 0.9441, 0.3171, 0.7424], ["Be", 0.0654, 0.0189, 0.7634], ["O", 0.0442, 0.806, 0.9028], ["O", 0.5223, 0.3314, 0.9155], ["Be", 0.7596, 0.7401, 0.7529], ["Be", 0.6696, 0.8288, 0.6984], ["O", 0.4752, 0.9754, 0.9626], ["O", 0.4328, 0.1834, 0.863], ["O", 0.5957, 0.8971, 0.7647], ["Ca", 0.1307, 0.0338, 0.9233], ["O", 0.0643, 0.4137, 0.7653], ["O", 0.3387, 0.2011, 0.6555], ["Be", 0.8051, 0.0084, 0.844], ["Be", 0.603, 0.6455, 0.7996], ["O", 0.3324, 0.0594, 0.7115], ["O", 0.3392, 0.7052, 0.661], ["Be", 0.5119, 0.9699, 0.784], ["O", 0.2692, 0.6815, 0.8278], ["O", 0.1344, 0.1219, 0.7915], ["Be", 0.7791, 0.9995, 0.7755], ["Be", 0.3203, 0.159, 0.6892], ["Be", 0.7152, 0.3128, 0.8073], ["O", 0.6967, 0.2085, 0.8418], ["O", 0.1574, 0.3422, 0.9636], ["Ca", 0.7448, 0.2191, 0.6871], ["O", 0.0604, 0.0907, 0.7314], ["Be", 0.501, 0.7278, 0.7648], ["Be", 0.1052, 0.7868, 0.8732], ["O", 0.23, 0.5133, 0.7106], ["O", 0.8521, 0.8988, 0.7696], ["O", 0.1434, 0.9222, 0.7561], ["Be", 0.6583, 0.8837, 0.894], ["O", 0.1853, 0.353, 0.6582], ["O", 0.8299, 0.6864, 0.9629], ["Be", 0.9694, 0.955, 0.7107], ["O", 0.5333, 0.8441, 0.7048], ["O", 0.6945, 0.3603, 0.6564], ["O", 0.8385, 0.1288, 0.6548], ["O", 0.9922, 0.2954, 0.9138], ["O", 0.5053, 0.507, 0.658], ["Be", 0.3255, 0.7952, 0.9504], ["O", 0.5953, 0.6504, 0.7653], ["Be", 0.9945, 0.3136, 0.9496], ["Be", 0.3635, 0.0245, 0.9508], ["Be", 0.8456, 0.9918, 0.6663], ["O", 0.5011, 0.9312, 0.8208], ["Ca", 0.8267, 0.565, 0.8391], ["Be", 0.3211, 0.8993, 0.8981], ["O", 0.6141, 0.3717, 0.8219], ["O", 0.9754, 0.9749, 0.9614], ["O", 0.6438, 0.3553, 0.962], ["Be", 0.2238, 0.2934, 0.7875], ["Be", 0.8893, 0.1563, 0.8964], ["O", 0.2573, 0.4079, 0.8126], ["Be", 0.7369, 0.4162, 0.7275], ["O", 0.9765, 0.498, 0.6573], ["Be", 0.003, 0.8324, 0.668], ["O", 0.3581, 0.0407, 0.915], ["O", 0.335, 0.6595, 0.9642], ["O", 0.0077, 0.8328, 0.8054], ["O", 0.3342, 0.6362, 0.7665], ["Be", 0.5758, 0.2485, 0.8442], ["O", 0.276, 0.8915, 0.8644], ["O", 0.3097, 0.7687, 0.9149], ["O", 0.3691, 0.9038, 0.766], ["O", 0.8179, 0.5288, 0.9107], ["Be", 0.2195, 0.4809, 0.7493], ["Be", 0.1219, 0.3823, 0.6905], ["Be", 0.021, 0.7615, 0.7722], ["O", 0.8312, 0.5318, 0.7036], ["O", 0.7521, 0.0267, 0.911], ["Be", 0.2535, 0.659, 0.6978], ["Be", 0.8827, 0.6961, 0.9128], ["Be", 0.8147, 0.8149, 0.9493], ["Ca", 0.3966, 0.3911, 0.8562], ["O", 0.3004, 0.287, 0.7011], ["Be", 0.0908, 0.1337, 0.8656], ["O", 0.5367, 0.7374, 0.9049], ["Be", 0.1541, 0.3718, 0.8948], ["Be", 0.2119, 0.9001, 0.7223], ["Be", 0.3043, 0.4755, 0.949], ["O", 0.0001, 0.8337, 0.7037], ["O", 0.1264, 0.448, 0.8656], ["O", 0.688, 0.8263, 0.6567], ["O", 0.6951, 0.8634, 0.9627], ["O", 0.5162, 0.0002, 0.6578], ["Be", 0.7543, 0.0173, 0.946], ["Be", 0.7128, 0.1834, 0.754], ["Be", 0.4901, 0.1595, 0.7245], ["O", 0.1929, 0.243, 0.8884], ["O", 0.1392, 0.8378, 0.6556], ["O", 0.6683, 0.8673, 0.8569], ["O", 0.8651, 0.6811, 0.7529], ["Be", 0.6716, 0.651, 0.671], ["O", 0.1415, 0.0414, 0.8496], ["O", 0.9851, 0.2749, 0.7089], ["O", 0.7865, 0.7704, 0.9143], ["Be", 0.3768, 0.6664, 0.9114], ["O", 0.7906, 0.0477, 0.8117], ["Be", 0.3199, 0.5819, 0.809], ["Be", 0.292, 0.0407, 0.8492], ["Be", 0.543, 0.9359, 0.7327], ["Be", 0.8681, 0.8254, 0.7992], ["Be", 0.8994, 0.6789, 0.7188], ["Be", 0.6495, 0.7067, 0.8469], ["Be", 0.9208, 0.1202, 0.7241], ["Be", 0.2037, 0.2412, 0.7291], ["O", 0.8475, 0.1643, 0.9637], ["Ca", 0.486, 0.4801, 0.7259], ["O", 0.2336, 0.763, 0.7189], ["O", 0.0417, 0.6355, 0.8611], ["O", 0.2115, 0.854, 0.9624], ["O", 0.6351, 0.1508, 0.7865], ["Be", 0.662, 0.0895, 0.8183], ["O", 0.8341, 0.9737, 0.7026], ["Be", 0.4446, 0.1894, 0.8981]]}, "definitions": "The barrier for holes is the channel's valence edge less the insulator's, and that for electrons is the insulator's conduction edge less the channel's. By our own rule, the glass's valence edge passes over one filled level for every 20 anions, which in oxides usually puts it 0.2 to 0.7 eV under the highest, and with nitrogen can put it further. Its conduction edge passes over up to as many empty levels that are spread over fewer than ten atoms.", "run_times": ["r²SCAN and HSE06 on the channel's crystal (8 atoms): 8 s on 16 vCPUs (Intel Xeon).", "melt, quench and vibrations of the glass with PET-MAD, 6 runs (146 atoms): 3,150 to 4,422 s each on 4 vCPUs (AMD EPYC).", "r²SCAN relaxation of the glass in the DFT code, 6 runs (146 atoms): 110 to 325 s each on 16 vCPUs (Intel Xeon).", "levels of the glass in the DFT code, once with HSE06 and twice with dielectric-dependent PBE0, 6 runs (146 atoms): 280 to 797 s each on 16 vCPUs (Intel Xeon).", "melt and quench of the insulator on the channel with PET-MAD, 10 runs (318 atoms): 688 to 2,479 s each on 16 vCPUs (AMD EPYC, Intel Xeon).", "r²SCAN relaxation of the stack in the DFT code, 10 runs (414 atoms): 169 to 435 s each on 16 vCPUs (Intel Xeon)."]}